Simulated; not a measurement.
{"material": "amorphous SiO₂/largely crystalline HfO₂ with an oxide layer of 75% Ra and 25% Y", "family": "dipole layers between amorphous silica and largely crystalline hafnia", "design": {"dopant": "Ra", "codopant": "Y", "share": 25}, "added_cations_1e14_per_cm2": {"Ra": 5.44, "Y": 1.81}, "method": "Learned potentials made this structure. NEP89 quenched the two films, and PET-MAD relaxed them, and then, with every mass set to 25 u, melted the middle of the stack at 5000 K, held it at 3200 K for 4.5 ps, cooled it to 1400 K in 9 ps and then to 100 K, and relaxed it. r²SCAN at 500 eV (PAW, Γ point, dipole correction) then relaxed it for up to 12 steps, towards 0.12 eV/Å. Atoms tagged 0 stayed where the potentials put them, and those tagged 2 moved as one body. The undoped stacks' and crystalline oxides' values were calculated beforehand in the DFT code, with the same PAW files. A threshold shift is the vacuum step of a blank, which is the same stack with a layer of HfO₂, less this stack's.", "check_against_measurements": "This method missed its check: for six elements, differences between mean shifts were 0.32 V off, where 0.25 was allowed and predicting no change gives 0.44. That supports a large change's direction, and not its size. The other quantities are unchecked. No measured shift was compared for Ra. Measured with Y alone, in other stacks: −0.14 V for 0.1 nm of its oxide, and −0.22 V for 0.7 nm (Zheng et al., IEEE Transactions on Electron Devices, 2022).", "limits": "There is no silicon channel, gate metal or fixed charge, and the layer was put at the interface by hand. The potentials have no explicit long-range electrostatics. PET-MAD's energies favour large dipoles more than r²SCAN's do, so it probably exaggerates differences between layers. The slab's free faces can set its gap. The melt's height is fixed by an assumed volume for each oxide, which the added thickness mostly repeats.", "note": "This is one small glass. Its step scatters from glass to glass by 0.6 to 1.2 V, depending on the layer, so only the mean of many is a prediction. A state's shares are as the DFT code divides it among the atoms, and another division would give other shares.", "zero_of_the_shifts": "The blank only adds HfO₂ to HfO₂, which should shift nothing, yet its vacuum step lies 0.26 ± 0.05 V from that of the stack with no layer, for an unknown cause. So the zero of these shifts is unsure by about that much, and those from the blank were mostly more negative than the measured ones.", "threshold_shift_of_all_cells_V": {"mean": -0.952, "standard_error": 0.089, "cells": 128, "mean_from_the_stack_with_no_layer": -0.687}, "r2SCAN": {"vacuum_step_hafnia_less_silica_eV": -0.151, "slab_gap_eV": 3.879, "highest_filled_state_shares": {"O": 0.96, "Si": 0.0, "Hf": 0.04, "Y": 0.0, "Ra": 0.0}, "lowest_empty_state_shares": {"O": 0.62, "Si": 0.02, "Hf": 0.27, "Y": 0.01, "Ra": 0.08}, "threshold_shift_V": -1.509, "largest_force_left_eV_per_angstrom": 0.089, "dopants": {"Ra": {"effective_coordination_number": 6.29, "oxygen_bond_angstrom": 2.844, "share_of_its_oxygens_on_Si": 0.24, "share_of_its_oxygens_on_Hf": 0.79}, "Y": {"effective_coordination_number": 5.87, "oxygen_bond_angstrom": 2.306, "share_of_its_oxygens_on_Si": 0.55, "share_of_its_oxygens_on_Hf": 0.45}}, "Si_O_Si_bridges": 44, "oxygens_on_one_Si": 8, "O_O_bonds": 0}, "structure_from_the_learned_potentials": {"cell_angstrom": [10.5, 10.5, 30.0], "elements": "O O O O O O Si O O O O Si O Si O O O O O O Si Si O O O Si O O Si Si O O Si O O O Si Si O O O Si O Si O Si O O O O O Si Si Si O O Si Si O Si O Si O Si O O O Si O O O Si O Hf Hf O O Hf O Hf Hf O O Hf O O Hf O O O O O Hf Hf Hf O O O O O O Hf O Hf O O O Hf O Hf O Hf Hf Hf O O Hf O O O O O O Hf O O O O O O O O Hf O O O Hf Hf O O Hf Hf O O Y O O Ra O O Ra O Ra O O Y Ra Ra Ra O O", "tags": "01110010100100101010101110010100001011001011010001100111001001001101110112221122112222222111111122212222122211122111112121111222112112212122211111111111111111111", "positions_angstrom": [[5.513, 0.102, 5.627], [9.313, 0.86, 9.861], [10.335, 6.408, 12.167], [6.105, 6.827, 10.463], [1.048, 9.253, 6.39], [4.401, 6.578, 8.515], [4.341, 3.112, 9.66], [0.268, 1.223, 5.586], [8.092, 0.546, 12.087], [9.171, 1.807, 7.572], [7.974, 6.078, 5.457], [6.38, 3.44, 11.706], [6.774, 4.021, 6.436], [9.333, 6.546, 8.199], [9.76, 8.945, 11.6], [2.059, 8.61, 8.704], [2.319, 10.25, 10.884], [5.366, 3.629, 8.517], [9.334, 6.861, 9.825], [2.837, 3.448, 9.077], [5.16, 7.641, 9.454], [8.251, 4.642, 6.236], [4.938, 3.859, 11.012], [7.887, 7.259, 12.189], [6.186, 2.582, 13.086], [6.03, 10.327, 8.641], [4.247, 4.987, 6.473], [6.624, 0.228, 10.064], [10.263, 1.562, 8.724], [2.549, 8.791, 10.209], [8.074, 7.434, 7.644], [4.642, 2.486, 6.218], [9.298, 1.867, 5.952], [9.106, 3.44, 5.514], [9.607, 3.492, 13.179], [2.879, 0.58, 6.126], [3.093, 1.122, 11.403], [1.37, 6.164, 11.632], [4.71, 0.629, 8.1], [7.489, 8.835, 5.531], [3.762, 0.834, 12.841], [4.408, 0.924, 6.51], [1.838, 7.62, 11.09], [10.428, 2.207, 13.746], [7.22, 0.104, 7.587], [7.881, 1.11, 10.595], [5.75, 8.758, 8.404], [9.016, 5.047, 7.625], [2.831, 7.26, 6.57], [2.027, 2.409, 11.366], [3.501, 7.231, 17.076], [1.318, 0.357, 6.506], [1.547, 7.996, 7.296], [1.604, 3.426, 10.139], [2.158, 5.774, 12.958], [1.388, 4.964, 10.571], [7.268, 7.373, 6.211], [4.265, 6.544, 6.893], [5.318, 6.78, 13.105], [5.257, 3.793, 6.905], [1.049, 0.831, 8.043], [6.455, 6.477, 12.038], [5.643, 7.14, 6.251], [7.098, 10.354, 5.975], [4.204, 1.607, 10.31], [4.13, 8.498, 10.389], [0.276, 7.023, 7.579], [9.342, 10.157, 12.619], [6.957, 4.883, 12.185], [0.275, 2.926, 9.415], [8.124, 0.929, 5.314], [9.27, 7.39, 11.378], [9.484, 1.832, 15.072], [0.458, 1.892, 24.256], [0.459, 7.147, 24.254], [5.711, 3.045, 24.677], [0.121, 10.17, 15.933], [9.446, 4.793, 17.698], [9.212, 8.296, 24.679], [9.21, 9.732, 23.15], [0.051, 8.277, 16.629], [9.325, 9.797, 21.093], [2.204, 8.294, 24.68], [7.458, 7.148, 24.259], [7.458, 0.642, 22.669], [3.958, 0.642, 22.667], [2.209, 4.481, 23.157], [5.709, 8.296, 24.686], [9.209, 5.854, 24.628], [5.646, 9.811, 21.088], [7.529, 1.01, 19.552], [2.559, 6.813, 19.568], [7.53, 9.73, 20.448], [3.148, 8.491, 18.62], [8.859, 2.467, 20.025], [0.666, 7.338, 15.064], [7.462, 3.369, 22.863], [3.959, 5.894, 22.672], [0.462, 5.885, 22.674], [8.772, 4.406, 20.702], [0.46, 3.359, 22.865], [3.958, 7.145, 24.258], [5.706, 0.604, 24.624], [2.208, 9.73, 23.149], [3.288, 1.923, 19.624], [0.459, 8.609, 22.856], [2.212, 5.852, 24.629], [5.71, 4.485, 23.153], [3.501, 4.481, 18.717], [3.951, 0.267, 20.508], [7.868, 7.803, 19.986], [5.708, 9.733, 23.155], [9.212, 4.483, 23.156], [7.179, 5.942, 20.302], [5.714, 4.576, 20.965], [8.725, 9.532, 13.975], [8.642, 10.496, 15.642], [2.531, 9.488, 20.678], [2.207, 3.041, 24.685], [5.151, 9.516, 14.887], [3.959, 3.368, 22.868], [8.564, 8.775, 16.748], [7.741, 5.551, 18.4], [4.002, 5.599, 20.46], [0.244, 6.462, 17.767], [9.208, 0.602, 24.623], [3.96, 8.616, 22.87], [0.458, 0.635, 22.671], [4.387, 10.023, 18.672], [6.186, 4.385, 15.703], [7.458, 5.895, 22.675], [9.243, 4.792, 15.77], [5.261, 0.847, 14.383], [9.209, 3.044, 24.682], [5.707, 5.854, 24.627], [1.398, 9.016, 17.979], [7.459, 1.898, 24.252], [1.807, 3.183, 19.787], [7.458, 8.616, 22.868], [2.207, 0.6, 24.621], [3.958, 1.894, 24.253], [2.255, 5.654, 17.592], [2.234, 4.559, 21.076], [5.367, 6.767, 19.633], [0.461, 5.189, 14.387], [2.172, 4.923, 15.806], [6.988, 1.265, 15.487], [5.696, 2.765, 17.736], [1.324, 2.8, 14.281], [7.366, 2.655, 10.677], [0.134, 7.558, 20.447], [4.171, 1.818, 15.648], [3.073, 8.386, 13.847], [0.035, 0.754, 12.917], [0.236, 2.035, 20.049], [7.778, 3.366, 14.649], [3.967, 4.152, 14.009], [1.702, 1.555, 16.619], [6.273, 7.12, 16.414], [0.905, 4.028, 18.201], [8.79, 2.948, 18.141]]}, "structure_after_r2SCAN": {"cell_angstrom": [10.5, 10.5, 30.0], "elements": "O O O O O O Si O O O O Si O Si O O O O O O Si Si O O O Si O O Si Si O O Si O O O Si Si O O O Si O Si O Si O O O O O Si Si Si O O Si Si O Si O Si O Si O O O Si O O O Si O Hf Hf O O Hf O Hf Hf O O Hf O O Hf O O O O O Hf Hf Hf O O O O O O Hf O Hf O O O Hf O Hf O Hf Hf Hf O O Hf O O O O O O Hf O O O O O O O O Hf O O O Hf Hf O O Hf Hf O O Y O O Ra O O Ra O Ra O O Y Ra Ra Ra O O", "tags": "01110010100100101010101110010100001011001011010001100111001001001101110112221122112222222111111122212222122211122111112121111222112112212122211111111111111111111", "positions_angstrom": [[5.513, 0.102, 5.627], [9.314, 0.835, 9.835], [10.346, 6.414, 12.146], [6.098, 6.828, 10.449], [1.048, 9.253, 6.39], [4.401, 6.578, 8.515], [4.343, 3.121, 9.672], [0.268, 1.223, 5.586], [8.107, 0.525, 12.067], [9.171, 1.807, 7.572], [7.974, 6.078, 5.457], [6.43, 3.443, 11.672], [6.774, 4.021, 6.436], [9.333, 6.546, 8.199], [9.791, 8.962, 11.531], [2.059, 8.61, 8.704], [2.319, 10.276, 10.85], [5.366, 3.629, 8.517], [9.345, 6.858, 9.807], [2.837, 3.448, 9.077], [5.152, 7.648, 9.46], [8.251, 4.642, 6.236], [4.966, 3.861, 11.01], [7.902, 7.298, 12.136], [6.256, 2.594, 13.046], [6.03, 10.327, 8.641], [4.247, 4.987, 6.473], [6.634, 0.204, 10.06], [10.263, 1.562, 8.724], [2.545, 8.803, 10.218], [8.074, 7.434, 7.644], [4.642, 2.486, 6.218], [9.298, 1.867, 5.952], [9.106, 3.44, 5.514], [9.652, 3.5, 13.161], [2.879, 0.58, 6.126], [3.11, 1.127, 11.397], [1.384, 6.167, 11.626], [4.71, 0.629, 8.1], [7.489, 8.835, 5.531], [3.808, 0.829, 12.808], [4.408, 0.924, 6.51], [1.849, 7.631, 11.098], [10.488, 2.215, 13.71], [7.22, 0.104, 7.587], [7.889, 1.094, 10.586], [5.75, 8.758, 8.404], [9.016, 5.047, 7.625], [2.831, 7.26, 6.57], [2.05, 2.419, 11.353], [3.604, 7.23, 16.99], [1.318, 0.357, 6.506], [1.547, 7.996, 7.296], [1.605, 3.436, 10.142], [2.194, 5.753, 12.922], [1.384, 4.986, 10.533], [7.268, 7.373, 6.211], [4.265, 6.544, 6.893], [5.414, 6.69, 13.12], [5.257, 3.793, 6.905], [1.049, 0.831, 8.043], [6.508, 6.452, 12.004], [5.643, 7.14, 6.251], [7.098, 10.354, 5.975], [4.219, 1.608, 10.29], [4.13, 8.515, 10.381], [0.276, 7.023, 7.579], [9.395, 10.17, 12.573], [7.054, 4.885, 12.066], [0.278, 2.924, 9.41], [8.124, 0.929, 5.314], [9.3, 7.404, 11.36], [9.572, 1.81, 15.035], [0.568, 1.92, 24.206], [0.569, 7.175, 24.204], [5.822, 3.073, 24.628], [0.197, 10.174, 15.904], [9.521, 4.815, 17.68], [9.323, 8.325, 24.629], [9.32, 9.76, 23.1], [0.147, 8.294, 16.596], [9.416, 9.869, 21.046], [2.314, 8.322, 24.63], [7.568, 7.176, 24.209], [7.568, 0.671, 22.62], [4.068, 0.671, 22.617], [2.319, 4.509, 23.107], [5.819, 8.324, 24.637], [9.319, 5.882, 24.578], [5.757, 9.839, 21.05], [7.636, 1.008, 19.477], [2.679, 6.838, 19.508], [7.635, 9.731, 20.396], [3.305, 8.488, 18.539], [8.989, 2.446, 19.962], [0.749, 7.32, 15.049], [7.572, 3.397, 22.813], [4.069, 5.922, 22.622], [0.572, 5.914, 22.625], [8.882, 4.396, 20.62], [0.57, 3.388, 22.815], [4.068, 7.173, 24.209], [5.816, 0.633, 24.574], [2.318, 9.758, 23.099], [3.395, 1.928, 19.557], [0.569, 8.638, 22.806], [2.322, 5.88, 24.579], [5.82, 4.513, 23.103], [3.589, 4.499, 18.676], [4.056, 0.273, 20.449], [8.012, 7.8, 19.99], [5.818, 9.761, 23.105], [9.323, 4.511, 23.106], [7.278, 5.965, 20.217], [5.814, 4.601, 20.916], [8.835, 9.529, 13.934], [8.727, 10.478, 15.614], [2.645, 9.501, 20.643], [2.317, 3.07, 24.635], [5.256, 9.494, 14.816], [4.069, 3.396, 22.818], [8.654, 8.764, 16.712], [7.805, 5.574, 18.332], [4.109, 5.612, 20.393], [0.319, 6.487, 17.759], [9.318, 0.63, 24.573], [4.07, 8.644, 22.82], [0.568, 0.664, 22.621], [4.518, 10.046, 18.635], [6.269, 4.338, 15.666], [7.568, 5.923, 22.625], [9.298, 4.814, 15.76], [5.335, 0.824, 14.358], [9.319, 3.072, 24.632], [5.817, 5.882, 24.577], [1.567, 9.033, 17.879], [7.569, 1.927, 24.202], [1.933, 3.212, 19.721], [7.568, 8.644, 22.818], [2.318, 0.628, 24.571], [4.068, 1.923, 24.203], [2.321, 5.674, 17.558], [2.353, 4.56, 21.037], [5.472, 6.812, 19.592], [0.539, 5.156, 14.39], [2.235, 4.914, 15.793], [7.071, 1.246, 15.437], [5.766, 2.632, 17.741], [1.386, 2.806, 14.228], [7.379, 2.636, 10.621], [0.289, 7.626, 20.396], [4.24, 1.749, 15.622], [3.208, 8.236, 13.888], [0.067, 0.793, 12.822], [0.37, 2.041, 19.953], [7.838, 3.334, 14.665], [4.034, 4.105, 14.016], [1.771, 1.566, 16.606], [6.401, 7.002, 16.301], [0.99, 4.052, 18.164], [8.878, 2.959, 18.097]]}, "run_times": ["melt and quench of 2 cells with the learned potential PET-MAD, 64 runs (161 atoms): 4,298 to 8,013 s each on 4 vCPUs (AMD EPYC).", "r²SCAN relaxation, 128 runs (161 atoms): 317 to 2,439 s each on 16 vCPUs (AMD EPYC, Intel Xeon).", "HSE06 single point, 4 runs (161 atoms): 705 to 939 s each on 16 vCPUs (AMD EPYC, Intel Xeon)."]}